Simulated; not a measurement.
{"material": "amorphous Zr₀.₈Ta₀.₂O₂.₁ on Si", "family": "amorphous insulators on silicon, germanium and other cubic channels", "design": {"channel": "Si", "host": "Zr", "guest": "Ta", "share": 0.2, "nitrogen": 0}, "what": "one cell of amorphous Zr₀.₈Ta₀.₂O₂.₁", "formula": "Ta6Zr24O63", "method": "Quenched from the melt with the learned potential PET-MAD, which also gave the vibrations, and relaxed with its cell in r²SCAN (our DFT code). The gap with vibrations is from one snapshot, so its difference from the gap at rest is noisy. A gap is at Γ. It passes over one filled level for every 20 anions, and up to as many empty ones that are spread over fewer than ten atoms. The optical permittivity is from r²SCAN in VASP.", "check_against_measurements": {"summary": "This method failed its check, against internal photoemission from one group on 12 channels and photoemission from seven groups on silicon. Between channels, a change in the insulator's conduction edge over the channel's valence edge was 0.68 eV off (root mean square), where 0.5 was allowed and predicting no change gives 0.70. A change of insulator was 0.69 eV off for electrons, against 0.64, and 0.87 for holes, against 0.92. Without silica, both were about twice as far off as predicting no change. Against internal photoemission, the conduction edges of insulators other than silica lay 0.5 eV too low on silicon, on average, and 0.5 eV too high on germanium. Barriers for holes were 0.7 eV too high on average, and Al₂O₃'s and HfO₂'s on silicon 0.9 to 2.3 eV too high. Nine of the alloy channels weren't compared, SiGe among them. The channel's gap, which the barrier for electrons subtracts, is unchecked, as are the density, the permittivity and the bonds.", "properties": {}}, "caveats": ["By our own rule, a cell is partly crystallised if its cations' strongest Bragg peak is over half a perfect crystal's. Glassy ones have 0.15 to 0.4 of it, and some lie between.", "The hybrid's gaps of these glasses can miss those of real films by about 2 eV either way. Silica's is 9.9 eV against a measured 8.9 (Afanas'ev and Stesmans, 2000)."], "quench_ps": 13.8, "partly_crystallised": false, "density_g_cm3": 5.498, "optical_permittivity_zz": 4.2, "gap_ev": {"r2scan": 4.154, "hse06": 5.221, "dielectric_dependent_pbe0": 5.88, "dielectric_dependent_pbe0_with_vibrations": 5.813}, "cations": {"Ta": {"anions_around": 5.5, "median_bond_angstrom": 1.96}, "Zr": {"anions_around": 6.375, "median_bond_angstrom": 2.126}}, "largest_force_left_ev_angstrom": 0.045, "structure_from_learned_potential": {"lattice_angstrom": [[10.923, 0.0, 0.0], [0.0, 10.923, 0.0], [0.0, 0.0, 10.923]], "sites_fractional": [["O", 0.6745, 0.3162, 0.9448], ["Ta", 0.6012, 0.764, 0.9388], ["O", 0.3135, 0.2656, 0.6041], ["O", 0.9334, 0.1386, 0.5517], ["O", 0.8424, 0.5941, 0.7914], ["O", 0.0681, 0.4991, 0.7839], ["O", 0.536, 0.4511, 0.491], ["O", 0.8954, 0.3759, 0.9791], ["Zr", 0.6056, 0.5455, 0.1388], ["Zr", 0.3608, 0.7294, 0.7844], ["Zr", 0.4479, 0.4376, 0.906], ["Zr", 0.2907, 0.9252, 0.2015], ["O", 0.7125, 0.8807, 0.271], ["O", 0.4757, 0.4367, 0.0834], ["O", 0.1428, 0.2748, 0.8539], ["Zr", 0.957, 0.4604, 0.6291], ["Zr", 0.0803, 0.731, 0.4852], ["Ta", 0.3361, 0.876, 0.5184], ["O", 0.2047, 0.7338, 0.8592], ["O", 0.7224, 0.4154, 0.211], ["O", 0.6882, 0.2659, 0.414], ["O", 0.1249, 0.264, 0.3421], ["O", 0.2941, 0.0417, 0.5577], ["Ta", 0.0609, 0.6866, 0.1502], ["O", 0.993, 0.8736, 0.8063], ["Zr", 0.2135, 0.3873, 0.7294], ["Zr", 0.7834, 0.2741, 0.106], ["Zr", 0.1204, 0.1077, 0.9327], ["O", 0.2659, 0.4647, 0.9117], ["O", 0.6949, 0.5893, 0.9826], ["O", 0.9346, 0.7971, 0.1667], ["O", 0.0188, 0.6155, 0.9929], ["Zr", 0.0316, 0.6989, 0.8241], ["Zr", 0.7982, 0.1823, 0.8304], ["O", 0.6616, 0.7745, 0.4953], ["Zr", 0.9459, 0.9934, 0.6708], ["O", 0.111, 0.2484, 0.0703], ["O", 0.0957, 0.541, 0.5148], ["Zr", 0.5786, 0.0748, 0.3327], ["O", 0.969, 0.1186, 0.816], ["O", 0.5487, 0.7226, 0.1274], ["O", 0.9198, 0.2432, 0.2244], ["O", 0.7114, 0.0337, 0.4639], ["O", 0.2843, 0.4251, 0.4075], ["Zr", 0.625, 0.9307, 0.6218], ["O", 0.8931, 0.7137, 0.4332], ["O", 0.4992, 0.9313, 0.4522], ["O", 0.921, 0.0239, 0.3041], ["O", 0.7191, 0.869, 0.0049], ["O", 0.5174, 0.0738, 0.6868], ["Zr", 0.0835, 0.418, 0.9857], ["O", 0.4505, 0.8358, 0.6542], ["Zr", 0.8541, 0.1863, 0.4028], ["Zr", 0.8421, 0.8836, 0.4146], ["O", 0.0847, 0.4853, 0.1663], ["O", 0.02, 0.9064, 0.5135], ["O", 0.9098, 0.3906, 0.4229], ["O", 0.4174, 0.6847, 0.4343], ["O", 0.8151, 0.8775, 0.6078], ["O", 0.7517, 0.0489, 0.7249], ["O", 0.6626, 0.7739, 0.765], ["Ta", 0.3662, 0.1373, 0.7174], ["Zr", 0.0848, 0.4458, 0.3547], ["O", 0.4632, 0.8524, 0.9006], ["O", 0.2172, 0.0587, 0.3138], ["Zr", 0.0759, 0.128, 0.2072], ["Ta", 0.3904, 0.5274, 0.499], ["Zr", 0.7106, 0.446, 0.4078], ["O", 0.7046, 0.1204, 0.2075], ["Zr", 0.2788, 0.2026, 0.4275], ["O", 0.2265, 0.041, 0.0797], ["O", 0.2444, 0.8377, 0.3768], ["O", 0.5998, 0.4673, 0.7791], ["Zr", 0.5659, 0.7776, 0.3227], ["O", 0.4396, 0.1891, 0.3545], ["O", 0.7767, 0.5231, 0.5624], ["Zr", 0.7833, 0.6924, 0.6309], ["O", 0.0818, 0.3332, 0.6143], ["O", 0.995, 0.0264, 0.0678], ["O", 0.2315, 0.7693, 0.6109], ["O", 0.3967, 0.2755, 0.8172], ["O", 0.6298, 0.5997, 0.3179], ["Ta", 0.7469, 0.4607, 0.8569], ["O", 0.3436, 0.538, 0.6678], ["O", 0.2007, 0.7778, 0.126], ["Zr", 0.8236, 0.9679, 0.1214], ["O", 0.0949, 0.6454, 0.3173], ["O", 0.83, 0.3486, 0.74], ["O", 0.256, 0.0485, 0.813], ["O", 0.976, 0.6783, 0.6428], ["O", 0.4704, 0.9389, 0.23], ["O", 0.4696, 0.6252, 0.891], ["O", 0.7908, 0.1143, 0.9987]]}, "structure_after_r2scan": {"lattice_angstrom": [[10.978, -0.473, 0.005], [-0.473, 10.833, 0.126], [0.005, 0.126, 10.898]], "sites_fractional": [["O", 0.687, 0.2796, 0.9559], ["Ta", 0.6081, 0.7576, 0.9312], ["O", 0.2845, 0.2604, 0.5991], ["O", 0.9497, 0.1479, 0.584], ["O", 0.8526, 0.573, 0.7866], ["O", 0.0623, 0.4804, 0.7937], ["O", 0.5141, 0.4696, 0.4828], ["O", 0.8932, 0.3809, 0.9922], ["Zr", 0.6095, 0.5442, 0.1428], ["Zr", 0.3708, 0.723, 0.7723], ["Zr", 0.442, 0.4257, 0.9056], ["Zr", 0.2779, 0.9339, 0.1755], ["O", 0.7316, 0.8824, 0.2641], ["O", 0.48, 0.425, 0.0794], ["O", 0.1083, 0.2645, 0.8438], ["Zr", 0.9324, 0.4517, 0.6396], ["Zr", 0.0793, 0.7415, 0.4737], ["Ta", 0.3428, 0.876, 0.4963], ["O", 0.218, 0.7395, 0.8527], ["O", 0.7166, 0.4239, 0.2273], ["O", 0.6946, 0.2817, 0.4425], ["O", 0.0939, 0.2508, 0.3759], ["O", 0.2966, 0.0428, 0.5287], ["Ta", 0.0509, 0.6607, 0.1539], ["O", 0.964, 0.8136, 0.7602], ["Zr", 0.2054, 0.3804, 0.7299], ["Zr", 0.7672, 0.2693, 0.1299], ["Zr", 0.128, 0.0979, 0.9412], ["O", 0.2627, 0.4575, 0.904], ["O", 0.7043, 0.5745, 0.9831], ["O", 0.926, 0.7678, 0.1455], ["O", 0.0279, 0.6025, 0.9893], ["Zr", 0.0525, 0.6713, 0.8144], ["Zr", 0.8059, 0.1548, 0.8592], ["O", 0.6686, 0.806, 0.4953], ["Zr", 0.0014, 0.9935, 0.6717], ["O", 0.119, 0.2419, 0.0698], ["O", 0.1977, 0.5952, 0.452], ["Zr", 0.5819, 0.1316, 0.3778], ["O", 0.9602, 0.0596, 0.8444], ["O", 0.5649, 0.7207, 0.1092], ["O", 0.9113, 0.2662, 0.2434], ["O", 0.7289, 0.0601, 0.4786], ["O", 0.285, 0.4075, 0.3903], ["Zr", 0.6268, 0.942, 0.6298], ["O", 0.8869, 0.738, 0.4635], ["O", 0.5088, 0.954, 0.4403], ["O", 0.9155, 0.0413, 0.312], ["O", 0.7409, 0.8661, 0.9845], ["O", 0.4965, 0.0856, 0.6609], ["Zr", 0.08, 0.4094, 0.9869], ["O", 0.4552, 0.837, 0.6417], ["Zr", 0.8707, 0.2085, 0.4328], ["Zr", 0.8352, 0.9062, 0.4313], ["O", 0.1013, 0.4793, 0.173], ["O", 0.0349, 0.9212, 0.5069], ["O", 0.9114, 0.4011, 0.4518], ["O", 0.42, 0.7065, 0.428], ["O", 0.8242, 0.9146, 0.6244], ["O", 0.6985, 0.0444, 0.7726], ["O", 0.6712, 0.7598, 0.7589], ["Ta", 0.344, 0.1303, 0.6977], ["Zr", 0.095, 0.4495, 0.3738], ["O", 0.482, 0.8475, 0.8839], ["O", 0.219, 0.0848, 0.2732], ["Zr", 0.0522, 0.146, 0.2189], ["Ta", 0.3641, 0.5425, 0.4869], ["Zr", 0.6887, 0.4694, 0.4238], ["O", 0.6536, 0.145, 0.2182], ["Zr", 0.2728, 0.2067, 0.414], ["O", 0.2724, 0.0263, 0.017], ["O", 0.227, 0.8473, 0.3703], ["O", 0.6001, 0.4333, 0.7986], ["Zr", 0.5669, 0.7954, 0.3131], ["O", 0.4392, 0.2242, 0.358], ["O", 0.7695, 0.5385, 0.5727], ["Zr", 0.8138, 0.7158, 0.6489], ["O", 0.0996, 0.4041, 0.5799], ["O", 0.035, 0.0027, 0.0924], ["O", 0.2325, 0.7849, 0.6054], ["O", 0.3658, 0.2618, 0.8134], ["O", 0.6252, 0.6162, 0.316], ["Ta", 0.7505, 0.4411, 0.8735], ["O", 0.339, 0.5424, 0.6613], ["O", 0.1891, 0.7649, 0.1387], ["Zr", 0.847, 0.9314, 0.1179], ["O", 0.0212, 0.623, 0.3259], ["O", 0.8295, 0.3265, 0.7549], ["O", 0.1949, 0.0403, 0.7604], ["O", 0.0086, 0.6348, 0.6226], ["O", 0.4409, 0.8971, 0.2223], ["O", 0.4762, 0.615, 0.8793], ["O", 0.8282, 0.111, 0.0451]]}, "run_times": ["r²SCAN and HSE06 on the channel's crystal in our DFT code (8 atoms): 26 s on 16 vCPUs (Intel Xeon).", "melt, quench and vibrations of the glass with PET-MAD, 6 runs (93 atoms): 1,764 to 1,951 s each on 4 vCPUs (AMD EPYC).", "r²SCAN relaxation of the glass in our DFT code, 6 runs (93 atoms): 109 to 373 s each on 16 vCPUs (AMD EPYC, Intel Xeon).", "levels of the glass in our DFT code, once with HSE06 and twice with dielectric-dependent PBE0, 6 runs (93 atoms): 173 to 375 s each on 16 vCPUs (AMD EPYC).", "melt and quench of the insulator on the channel with PET-MAD, 10 runs (228 atoms): 620 to 1,123 s each on 16 vCPUs (AMD EPYC, Intel Xeon).", "r²SCAN relaxation of the stack in our DFT code, 10 runs (228 atoms): 136 to 507 s each on 16 vCPUs (AMD EPYC, Intel Xeon)."]}